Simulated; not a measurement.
{"formula": "La4Te3", "space_group": "C2/m", "property": "a calculation that gave no result", "of": {"calculation": "a calculation of field gradients", "settings": {"element": "La", "spin_orbit": false}}, "method": {"name": "a calculation of field gradients, for the crystal as relaxed in r²SCAN+rVV10", "program": "dft"}, "caution": "The crystal's structure or ground state is in some doubt; see the notes after the results.", "structure": {"cell": {"a": 7.636, "b": 4.402, "c": 15.055, "beta": 100.05}, "sites": [["La", "4i", 0.1377, 0, 0.3989], ["La", "4i", 0.2872, 0, 0.8679], ["Te", "2a", 0, 0, 0], ["Te", "4i", 0.4256, 0, 0.2661]], "relaxed_in": "r²SCAN+rVV10", "starting_structure": "a calculated one from the Alexandria database"}, "ground_state": {"method": "r²SCAN+rVV10", "program": "dft", "energy_above_hull_meV_per_atom": 74, "magnetic_order": "antiferromagnetic", "kind_of_order_is_decided_in_this_method": false}, "notes_on_the_results": {"notes": ["The electrons settled in another state when they were calculated again.", "The remaining notes are on the crystal's structure and ground state.", "The crystal's structure is within 0.1 Å of space group R-3m.", "The crystal's relaxation began in space group R-3m with 7 atoms in the primitive cell, and didn't keep that symmetry.", "Another structure of this formula, one from Alexandria in space group I-43d, lies 44 meV per atom below the crystal.", "The magnetic order is undecided, since a start with parallel spins from this structure ends lower. Only some starts reach its moments, and DFT often gives such a metal moments that the real one lacks, so this one's may not be real.", "Against the structure on which the magnetic orders were first compared, the lowest one's relaxation strains the crystal by up to 8.4% and shifts atoms by up to 0.99 Å.", "Relaxed from the crystal's structure, a start with parallel spins ends as low or lower, so the magnetic order is in doubt."]}, "run_times": {"this_calculation": ["r²SCAN+rVV10 single point with electric field gradients, 2 runs (14 atoms, 450 k-points, spin-polarised): 12 to 14 min each on 32 vCPUs (Intel Xeon)."]}}